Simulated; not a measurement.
{"formula": "Fe5C2", "space_group": "C2/c", "property": "relaxed structure and formation energy", "method": {"name": "r²SCAN", "program": "dft", "known_error": "On magnetic metals in our tests, it missed measured formation enthalpies by 0.08 eV per atom and volumes by 2% on average. Its competing phases and elements may have used one too. Put on one zero, their energies agreed within 0.13 meV per atom in nine of ten, but about one magnetic run in fifty ended in another state."}, "notes": ["A learned potential took the relaxation's first steps, and DFT finished it. No distortion of lower symmetry was looked for, except any that an order of spins or orbitals brings, so the crystal may be unstable against one.", "The hull is built from a list of measured and predicted phases of these elements, in the same method. Most of those were relaxed by a learned potential and then loosely by DFT, which in a few left the potential's cell as it was.", "In our tests the cohesive energies of 22 transition metals missed by 0.4 eV per atom on average, and a compound carries its elements' errors in proportion.", "The states at the Fermi level are averaged over about 0.1 eV.", "A label such as Fe1 counts that element's sites, in the structure's order.", "Our list of phases has no other structure of this formula, so none was compared.", "r²SCAN puts the magnetic metals Cr, Fe and Co too low in energy beside many of their compounds, so one that has been made can seem unstable, most of all where that element is among its competing phases. In our tests, the formation energies of CoSb, Co₂P, Zr₂Co, HfCo₂, FeGe, FeSi and Cr₃Si lay about 0.1 to 0.2 eV per atom above measured ones, but those of Pt's alloys with Cr or Fe (CrPt₃, FePt, FePt₃ and Fe₃Pt) lay about as far below.", "r²SCAN can give a metal moments that are too large, or that the real one lacks, and can choose the wrong order."], "caution": "Some of these results are doubtful; see the notes after them.", "structure": {"cell": {"a": 11.335, "b": 4.614, "c": 5.08, "beta": 98.42}, "sites": [["Fe", "4e", 0, 0.0776, 0.25], ["Fe", "8f", 0.0951, 0.42, 0.9152], ["Fe", "8f", 0.2174, 0.0909, 0.3131], ["C", "8f", 0.1126, 0.1911, 0.585]], "relaxed_in": "r²SCAN", "before_relaxation": {"source": "a calculated one from the Materials Project", "space_group": "C2/c", "cell": {"a": 11.603, "b": 4.507, "c": 4.99, "beta": 97.57}, "sites": [["Fe", "4e", 0, 0.0672, 0.25], ["Fe", "8f", 0.0984, 0.4166, 0.917], ["Fe", "8f", 0.2143, 0.0819, 0.3106], ["C", "8f", 0.1131, 0.1855, 0.5787]]}}, "values": {"formation_energy_eV_per_atom": 0.173, "energy_above_hull_meV_per_atom": 173, "cohesive_energy_eV_per_atom": 5.33, "band_gap_eV": 0.0, "states_at_fermi_level_per_eV_per_atom": 0.46, "unenhanced_sommerfeld_coefficient_mJ_per_K2_per_mol_of_atoms": 1.08, "density_g_per_cm3": 7.66, "volume_Å3_per_atom": 9.39, "magnetic_order": "ferromagnetic", "kind_of_order_is_decided_in_this_method": true, "net_moment_μB_per_formula_unit": 11.36, "dimensions_of_bonding": 3, "is_polar": false, "nearest_neighbours_Å": {"Fe–C": 1.99}, "neighbours": {"Fe1": "4 C at 2.04 Å and 10 Fe at 2.44 to 2.66 Å", "Fe2": "3 C (1 at 1.99, 1 at 2.02 and 1 at 2.58 Å, the nearest two 145° apart) and 12 Fe at 2.49 to 2.82 Å [1 more C at 2.95 Å]", "Fe3": "3 C (1 at 2.00, 1 at 2.01 and 1 at 2.17 Å) and 11 Fe at 2.43 to 2.82 Å", "C": "8 Fe (7 at 1.99 to 2.17 and 1 at 2.58 Å)"}, "lowest_mixture_of_other_formulas": [{"formula": "Fe", "share_of_atoms": 0.714}, {"formula": "C", "share_of_atoms": 0.286}], "energy_above_that_mixture_meV_per_atom": 173}, "measured": ["The measured magnetic order is ferromagnetic (quoted by Abel et al., Nanoscale Advances, 2019).", "The measured hyperfine field of its Fe atoms is 26.1 T, the largest of three iron sites, extrapolated to 0 K, by Mössbauer spectroscopy, on a powder (Liu et al., Scientific Reports, 2016).", "A real order can be non-collinear, or repeat over a longer distance than any of the few arrangements that are calculated."], "notes_on_the_results": {"notes": ["In a separate calculation of its elastic constants at 0 K, a strain lowered the structure's energy, so it came out mechanically unstable. These values are for it undistorted.", "The formation energy is relative to ferromagnetic bcc Fe and graphite.", "The relaxed crystal is itself among the listed phases, one from the Materials Project, and the Materials Project or the COD lists a sample in its space group."]}, "run_times": {"relaxation_and_ground_state": ["r²SCAN single point (14 atoms, 72 k-points, spin-polarised): 19 s on 4 vCPUs (AMD EPYC).", "r²SCAN single point, 30 runs: from 6 s (14 atoms, 360 k-points, light settings) to 66 s (28 atoms, 360 k-points, spin-polarised) on 16 vCPUs, summing to 9.3 min.", "r²SCAN relaxation, 4 runs (spin-polarised): from 35 s (14 atoms, 320 k-points, 8 steps) to 1.7 min (28 atoms, 168 k-points, 9 steps) on 16 vCPUs (AMD EPYC), summing to 4.2 min.", "r²SCAN single point with band energies, 2 runs (14 atoms, 720 k-points, bands at 209 k-points, spin-polarised): 39 to 46 s each on 16 vCPUs (Intel Xeon).", "Together these used 4.0 vCPU-hours."]}}